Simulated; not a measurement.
{"formula": "Bi2Se2S", "space_group": "Pnma", "property": "point defect", "of": {"defect": "F on S's site"}, "method": {"name": "DD-RSH-CAM supercell at one k-point, with the atoms held where r²SCAN+rVV10 left them after a search in PBEsol, and corrected for its size", "program": "VASP 6.6.1, with our DFT code for the band gap and the permittivities, and pydefect 0.10.1 for the correction", "known_error": "Seventeen donors' levels were 0.19 eV from measured ones on average, but the six deeper than 0.1 eV were 0.4 off and the worst 1.7."}, "notes": ["Charges from +1 to −1 were calculated, in a supercell of 60 atoms whose images lie 11.4 Å apart. There, at one mean-value k-point, away from Γ, VASP relaxed twelve defect structures with PBEsol, and then, with r²SCAN+rVV10, the best at each charge that the defect held. A relaxation stops, often at its first step in the second functional, once it is predicted to gain under 4 meV more in the first or 8 meV in the second, and that gain is counted. One that runs out of steps may have up to 50 meV left. The size correction (after Kumagai and Oba) uses a static permittivity of 21 to 110 by axis.", "Only the nearest neighbours are listed, so longer bonds may be left out.", "The remaining notes are on the crystal's structure and ground state.", "Without spin–orbit coupling, the gap in r²SCAN+rVV10 of a compound of Pb, Bi or Po can be far wider than the real one, as it is in PbTe and Bi₂Te₃.", "With spin–orbit coupling a gap in r²SCAN+rVV10 is usually too narrow, so it needn't be nearer the real one than the gap without."], "caution": "Some of these results are doubtful; see the notes after them.", "values": {"host_band_gap_eV": 1.47, "stable_charges": [1, -1], "further_charges_may_be_stable": true, "transition_levels": [{"charges": "+1/-1", "above_valence_band_eV": 1.44, "below_conduction_band_eV": 0.03}]}, "structure": {"cell": {"a": 11.651, "b": 4.084, "c": 11.366}, "sites": [["Bi", "4c", 0.0131, 0.25, 0.1656], ["Bi", "4c", 0.3387, 0.25, 0.9627], ["Se", "4c", 0.0526, 0.25, 0.6337], ["Se", "4c", 0.2217, 0.25, 0.2994], ["S", "4c", 0.3815, 0.25, 0.5546]], "relaxed_in": "r²SCAN+rVV10", "starting_structure": "a calculated one from the Materials Project"}, "ground_state": {"method": "r²SCAN+rVV10", "program": "our DFT code", "energy_above_hull_meV_per_atom": 9, "magnetic_order": "none"}, "notes_on_the_results": {"notes": ["VASP then ran DD-RSH-CAM on three of the defect's structures and on the perfect cell, with the atoms held. Those are the states that were stable in r²SCAN or might become so, and the hybrid hasn't tested any other charge. The valence-band top is the perfect cell's highest level, moved by r²SCAN's step from its k-point to the true top, and the gap of 1.5 eV is DD-RSH-CAM's by our DFT code. These values leave out spin–orbit coupling, which narrows the ground state's gap by 0.47 eV. DD-RSH-CAM's share of exact exchange falls from 100% at short range to 7% at long range, which is the inverse of the crystal's electronic permittivity, and is half way between at 0.4 Å.", "As the Fermi level rises through the gap, the defect's charge goes from +1 to −1. (+1/−1) lies 1.44 eV above the valence-band top and 0.03 eV below the conduction-band bottom. It takes more than one electron at once, but there the charge 0 lies 0.02 eV higher by a hydrogen-like estimate, so near that a negative U isn't shown.", "Counting from the valence-band top, the study from r²SCAN+rVV10's energies, in HSE06's gap of 1.5 eV, has (+1/−1) at 1.41 eV. That puts (+1/−1) 0.12 eV below HSE06's conduction-band bottom.", "At a charge of +1, it has 2 Bi at 2.37 Å, where S had 3 Bi at 2.70 to 2.93 Å (of which 1 Bi is now 3.17 Å away), and lies 0.7 Å off the site. At a charge of −1, it has 3 Bi at 2.22 to 2.96 Å, where S had 3 Bi at 2.70 to 2.93 Å (of which 1 Bi is now 3.86 Å away), and lies 1.4 Å off the site.", "The level (+1/−1) lies so near the conduction-band bottom that the charge −1 may not be stable.", "The remaining notes are on the crystal's structure and ground state.", "The crystal lies 9 meV per atom above another structure of this formula, one built by analogy with a form of Bi₂Te₂S, in space group R-3m.", "The ground state's band edges weren't searched for again with spin–orbit coupling, so its gap with that may be too wide."]}, "run_times": {"this_property": ["Our DFT code, r²SCAN DFPT permittivity and Born charges with their ground state (20 atoms, 40 k-points, further k-points of its own for the field's response): 9.6 min on 4 vCPUs (Intel Xeon 6975P-C).", "Our DFT code, RPA@r²SCAN dielectric matrix at one q-point with its ground state (20 atoms, 2 k-points, 2,256 empty bands, 100 eV screening cutoff): 1.8 min on 16 vCPUs (AMD EPYC).", "Our DFT code, DD-RSH-CAM single point (20 atoms, 32 k-points): 3.0 min on 32 vCPUs (AMD EPYC).", "Our DFT code, DD-RSH-CAM's screened stand-in single point with band energies (20 atoms, 32 k-points, bands at 4 k-points): 4.1 min on 32 vCPUs (AMD EPYC).", "Our DFT code, r²SCAN single point, 2 runs (20 atoms): 18 s (20 k-points) and 24 s (84 k-points) on 4 vCPUs.", "Our DFT code, r²SCAN single point with band energies, 3 runs (20 atoms, 20 k-points): from 26 s (bands at 24 k-points) to 33 s (bands at 18 k-points) on 4 vCPUs (Intel Xeon), summing to 91 s.", "Our DFT code, HSE06 single point with band energies (20 atoms, 32 k-points, bands at 4 k-points): 3.4 min on 32 vCPUs (AMD EPYC).", "Our DFT code, r²SCAN single point with band energies (20 atoms, 63 k-points, bands at 4 k-points): 36 s on 4 vCPUs (AMD EPYC).", "Our DFT code, r²SCAN DFPT Γ-point phonons, permittivity and Born charges with their ground state (20 atoms, 40 k-points, further k-points of its own for the field's response): 3.8 min on 16 vCPUs (AMD EPYC).", "pydefect, finite-size charge corrections, 13 runs: 2 to 4 s each on 4 vCPUs, summing to 44 s.", "Its runs, timed or not, include those on the perfect crystal, and the semilocal search for the defect's structures."]}}